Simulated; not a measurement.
{"formula": "V2O5", "space_group": "Pmmn", "property": "point defect", "of": {"defect": "Nb on V's site"}, "method": {"name": "HSE06 supercell at one k-point, with the atoms held where r²SCAN+rVV10 left them after a search in PBEsol, and corrected for its size", "program": "VASP 6.6.1, with our DFT code for the band gap and the permittivities, and pydefect 0.10.1 for the correction", "known_error": "This sort of defect wasn't checked systematically, but donors' levels deeper than 0.1 eV were 0.3 eV from measured ones on average, and anion vacancies' 0.5 eV."}, "notes": ["Charges from +4 to −2 were calculated, in a supercell of 112 atoms whose images lie 11.0 Å apart. There, at one mean-value k-point, away from Γ, VASP relaxed 21 defect structures with PBEsol, and then, with r²SCAN+rVV10, the best at each charge that the defect held. A relaxation stops, often at its first step in the second functional, once it is predicted to gain under 4 meV more in the first or 8 meV in the second, and that gain is counted. One that runs out of steps may have up to 50 meV left. The size correction (after Kumagai and Oba) uses a static permittivity of 5 to 27 by axis.", "Where Nb has a partly filled d or f shell, its levels are less sure, since its structures and spins are r²SCAN's, and a hybrid too can misplace such a shell.", "An electron that might trap itself beside it wasn't sought. Only the nearest neighbours are listed, so longer bonds may be left out.", "In such a compound of V, HSE06's gap may be too wide as well as too narrow, and the levels' depths err with it.", "The remaining notes are on the crystal's structure and ground state.", "A real form can lie above another if it is made at high pressure or temperature. DFT can also misrank two forms, as r²SCAN puts rutile above anatase, and hcp Co above bcc.", "In our tests on thirteen oxides of pentavalent V, the gap in r²SCAN was from 13% narrower than the measured one to 30% wider, and more often wider."], "caution": "Some of these results are doubtful; see the notes after them.", "values": {"host_band_gap_eV": 3.26, "stable_charges": null, "transition_levels": [{"charges": "+3/0", "above_valence_band_eV": null, "below_conduction_band_eV": null}]}, "structure": {"origin_choice": 2, "cell": {"a": 3.535, "b": 11.564, "c": 4.222}, "sites": [["V", "4e", 0.25, 0.1018, 0.1118], ["O", "2a", 0.25, 0.25, 1.0064], ["O", "4e", 0.25, 0.1032, 0.4852], ["O", "4e", 0.25, 0.5687, 0.9962]], "relaxed_in": "r²SCAN+rVV10", "starting_structure": "a measured one from the Crystallography Open Database"}, "ground_state": {"method": "r²SCAN+rVV10", "program": "our DFT code", "energy_above_hull_meV_per_atom": 13, "magnetic_order": "none"}, "notes_on_the_results": {"notes": ["VASP then ran HSE06 on four of the defect's structures and on the perfect cell, with the atoms held. Those are the states that were stable in r²SCAN or might become so, and the hybrid hasn't tested any other charge. The valence-band top is the perfect cell's highest level, moved by r²SCAN's step from its k-point to the true top, and the gap of 3.3 eV is HSE06's by our DFT code.", "The study in r²SCAN has these doubts. The closed shell at a charge of +2 came out unstable beside a stable open one, from whose structure it wasn't started. So a lower form or spin of it may have been missed, and its energy and levels aren't settled. The hybrid ran only on its structures, so a level beside a charge of +2 isn't settled here either.", "As the Fermi level rises through the gap, the defect's charge seems to go from +3 to 0. (+3/0) isn't settled, and came out 0.94 eV above the valence-band top and 2.32 eV below the conduction-band bottom. It takes more than one electron at once (negative U), and there the charge +2 lies 0.04 eV higher and +1 lies 0.27 eV higher. No negative state was found to be stable in the gap.", "Counting from the valence-band top, the study from r²SCAN+rVV10's energies, in the same gap, has (+3/0) at 0.84 eV. Not all of that study's levels are settled.", "At a charge of 0, it has 4 O at 1.76 to 1.98 Å, where V had 4 O at 1.58 to 1.87 Å. At a charge of +3, with one unpaired electron and 92% of the atoms' spin on two O, it has 6 O at 1.84 to 2.24 Å, where V had 5 O at 1.58 to 2.03 Å, and lies 1.0 Å off the site, and one O atom has moved 1.2 Å off its site.", "At a charge of +3, HSE06 leaves a force of 1.8 eV/Å, net of any in the perfect cell, on an atom, so that state might gain up to some tenths of an eV by relaxing.", "The remaining notes are on the crystal's structure and ground state.", "The crystal lies 13 meV per atom above another structure of this formula, one from our own calculations in space group P4/n."]}, "run_times": {"this_property": ["Our DFT code, r²SCAN single point, 2 runs (14 atoms): 7 s (48 k-points) and 10 s (224 k-points) on 4 vCPUs.", "Our DFT code, r²SCAN single point with band energies (14 atoms, 48 k-points, bands at 97 k-points): 6 s on 16 vCPUs (AMD EPYC).", "Our DFT code, r²SCAN single point with band energies, 3 runs (14 atoms): from 6 s (48 k-points, bands at 8 k-points) to 9 s (48 k-points, bands at 31 k-points) on 4 vCPUs (Intel Xeon), summing to 23 s.", "Our DFT code, HSE06 single point with band energies (14 atoms, 64 k-points, bands at 3 k-points): 33 s on 16 vCPUs (AMD EPYC).", "Our DFT code, r²SCAN DFPT Γ-point phonons, permittivity and Born charges with their ground state (14 atoms, 100 k-points, further k-points of its own for the field's response): 23 s on 16 vCPUs (AMD EPYC).", "pydefect, finite-size charge corrections, 33 runs: 2 to 17 s each on 4 vCPUs, summing to 2.5 min.", "Its runs, timed or not, include those on the perfect crystal, and the semilocal search for the defect's structures."]}}